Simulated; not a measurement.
{"formula": "La3Au3Sb4", "space_group": "I-43d", "property": "Raman spectrum", "method": {"name": "harmonic modes at Γ, from force constants by displacements in r²SCAN+rVV10, and Born charges and Raman tensors by perturbation theory in r²SCAN, with Placzek's formula for a powder's areas at 532 nm and 300 K, off resonance", "program": "The DFT code, with our own scripts for the modes, their symmetries and their areas", "known_error": "In our tests on 40 insulators, half of 110 measured Raman lines were met within 1.4%, and nine in ten within 7%; the line of largest area was the one that is measured strongest in 8 of 10 crystals (whose spectra we took from memory), and no efficiency was set against a measured one."}, "notes": ["Strongest means of largest area. Widths aren't calculated, and a narrow line may stand taller.", "Only a few kinds of bond are examined in naming a mode's motion, so it may also stretch others.", "Polar modes are given at their transverse frequencies, with only the Raman area that is scattered within about 15 cm⁻¹ of those. Their longitudinal and oblique waves scatter at other frequencies, and are left out of the lines, the total and the shares.", "Stability away from Γ wasn't calculated.", "The values leave out spin–orbit coupling.", "The remaining notes are on the crystal's structure and ground state.", "Without spin–orbit coupling, a narrow gap in r²SCAN+rVV10 of a compound of Sb, Te, Hg or Tl can be too wide as well as too narrow.", "With spin–orbit coupling a gap in r²SCAN+rVV10 is usually too narrow, so it needn't be nearer the real one than the gap without."], "caution": "Some of these results are doubtful; see the notes after them.", "values": {"lines_allowed_by_symmetry": 13, "strongest_line_cm-1": 135, "strongest_line_percent_of_area": 30, "strongest_line_efficiency_1e-9_per_cm_per_sr": 40000, "total_efficiency_1e-9_per_cm_per_sr": 140000, "lines": [{"frequency_cm-1": 51, "symmetry": "T2", "area_percent_of_strongest": 6, "kinetic_energy_and_motion": "Au 68%, La 23%"}, {"frequency_cm-1": 58, "symmetry": "T2", "area_percent_of_strongest": 12, "kinetic_energy_and_motion": "Au 73%, Sb 19%"}, {"frequency_cm-1": 65, "symmetry": "E", "area_percent_of_strongest": 25, "kinetic_energy_and_motion": "Au 68%, Sb 29%"}, {"frequency_cm-1": 84, "symmetry": "E", "area_percent_of_strongest": 7, "kinetic_energy_and_motion": "La 87%"}, {"frequency_cm-1": 97, "symmetry": "A1", "area_percent_of_strongest": 59, "kinetic_energy_and_motion": "Sb 100%"}, {"frequency_cm-1": 101, "symmetry": "T2", "area_percent_of_strongest": 20, "kinetic_energy_and_motion": "Sb 44%, Au 36%, La 21%"}, {"frequency_cm-1": 103, "symmetry": "T2", "area_percent_of_strongest": 18, "kinetic_energy_and_motion": "La 70%, Sb 26%"}, {"frequency_cm-1": 119, "symmetry": "T2", "area_percent_of_strongest": 17, "kinetic_energy_and_motion": "La 43%, Sb 36%, Au 21%; stretches Au–Sb"}, {"frequency_cm-1": 129, "symmetry": "T2", "area_percent_of_strongest": 49, "kinetic_energy_and_motion": "La 53%, Sb 43%"}, {"frequency_cm-1": 131, "symmetry": "T2", "area_percent_of_strongest": 12, "kinetic_energy_and_motion": "Sb 42%, Au 29%, La 29%; stretches Au–Sb"}, {"frequency_cm-1": 135, "symmetry": "E", "area_percent_of_strongest": 100, "kinetic_energy_and_motion": "Sb 90%; stretches Au–Sb"}, {"frequency_cm-1": 150, "symmetry": "T2", "area_percent_of_strongest": 13, "kinetic_energy_and_motion": "Sb 48%, Au 26%, La 26%; stretches Au–Sb"}, {"frequency_cm-1": 153, "symmetry": "E", "area_percent_of_strongest": "<1", "kinetic_energy_and_motion": "Sb 69%, Au 30%; stretches Au–Sb"}], "optical_modes_by_where_symmetry_allows_them": {"Raman": "A1 + 4E", "Raman and infrared": "8T2", "neither Raman nor infrared": "3A2 + 7T1"}, "mean_electronic_permittivity": 22.52}, "structure": {"cell": {"a": 10.158}, "sites": [["La", "12a", 0.375, 0, 0.25], ["Au", "12b", 0.875, 0, 0.25], ["Sb", "16c", 0.0846, 0.0846, 0.0846]], "relaxed_in": "r²SCAN+rVV10", "starting_structure": "a calculated one from the Materials Project"}, "ground_state": {"method": "r²SCAN+rVV10", "program": "dft", "energy_above_hull_meV_per_atom": 0, "magnetic_order": "none"}, "notes_on_the_results": {"notes": ["With a least direct gap of only 0.85 eV in r²SCAN+rVV10, the Raman strengths are rough, and in our test a gap of 1.2 eV gave ZnO the wrong strongest line. They grow fast as a gap narrows, so any error in the gap shows in them, and a laser of 2.33 eV that is near the real gap, or above it, gives other strengths, by resonance.", "The remaining notes are on the crystal's structure and ground state.", "The ground state's band edges weren't searched for again with spin–orbit coupling, so its gap with that may be too wide."]}, "run_times": {"this_property": ["r²SCAN+rVV10 finite-difference Γ-point phonons with their ground state (20 atoms, 4×4×4 k-mesh): 3.5 min on 16 vCPUs (AMD EPYC).", "r²SCAN DFPT permittivity and Born charges with their ground state (20 atoms, 4×4×4 k-mesh, further k-points of its own for the field's response): 2.8 min on 16 vCPUs (AMD EPYC).", "r²SCAN DFPT Raman tensors and χ⁽²⁾ with their ground state (20 atoms, 3×3×3 k-mesh, 5×5×5 k-mesh for the density and further k-points of its own for the field's response): 16 min on 16 vCPUs (Intel Xeon).", "Together these used 6.1 vCPU-hours."]}}